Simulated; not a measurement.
{"formula": "Mn5O9F", "space_group": "P1", "property": "magnetic ordering temperature, exchange couplings and magnons", "method": {"name": "r²SCAN+U+rVV10 (U = 1.7 eV on Mn) fit to collinear orders' energies, with a classical Monte Carlo", "program": "The DFT code and UppASD 6.0.2", "known_error": "On oxides and fluorides with a U it was mostly too low, and came within a quarter of the measured ordering temperature for 7 of 9 in our first test but only 1 of 11 in a second, where it gave 0.1 to 2 times the measured one, and it was far too high for a ferromagnetic iodide."}, "notes": ["These values belong to the calculated collinear order, which may well not be the real one, and another order would have others.", "The couplings are from the energies of collinear orders, with the relaxed crystal held. 22 runs were made, in cells of up to 30 atoms. The k-meshes have 60 to 120 points.", "The Curie–Weiss temperature is much rougher than an ordering temperature, and can have the wrong sign where couplings compete.", "A coupling's neighbours are the number of such pairs that an atom of its first site has, on average.", "With a U the couplings and magnons may still be too strong. Classical spins order too low, which can hide that in the temperature.", "An element's sites are numbered as they come in the structure.", "The remaining notes are on the crystal's structure and ground state.", "In our tests on oxides, the gap in r²SCAN with a U missed measured ones by 0.5 eV on average, and was about as often too wide as too narrow.", "r²SCAN+U+rVV10 can choose the wrong magnetic order, or give one to a crystal that really has none."], "caution": "Some of these results are doubtful; see the notes after them.", "structure": {"cell": {"a": 4.676, "b": 5.007, "c": 7.682, "alpha": 71.97, "beta": 70.06, "gamma": 79.68}, "sites": [["Mn", "1a", 0, 0, 0], ["Mn", "1a", 0.0001, 0.415, 0.2083], ["Mn", "1a", 0.978, 0.7953, 0.4211], ["Mn", "1a", 0.9912, 0.1969, 0.6113], ["Mn", "1a", 0.9964, 0.5902, 0.8116], ["O", "1a", 0.2009, 0.8408, 0.5757], ["O", "1a", 0.2033, 0.4463, 0.3755], ["O", "1a", 0.2137, 0.243, 0.767], ["O", "1a", 0.216, 0.655, 0.9678], ["O", "1a", 0.7642, 0.5153, 0.6809], ["O", "1a", 0.7825, 0.942, 0.8567], ["O", "1a", 0.7891, 0.1598, 0.4416], ["O", "1a", 0.7928, 0.3446, 0.0533], ["O", "1a", 0.7916, 0.7558, 0.2417], ["F", "1a", 0.2488, 0.0773, 0.1399]], "relaxed_in": "r²SCAN+U+rVV10 (U = 1.7 eV on Mn)", "starting_structure": "a calculated one from the Materials Project"}, "values": {"curie_temperature_K": null, "mean_field_temperature_K": null, "curie_weiss_temperature_K": 129, "model_keeps_the_order": null, "magnon_bandwidth_meV": null, "mean_spins_with_what_they_induce_μB": {"Mn1": 3.0, "Mn2": 3.0, "Mn3": 4.0, "Mn4": 3.0, "Mn5": 3.0}, "chief_couplings": [{"pair": "Mn2–Mn3", "distance_Å": 2.84, "neighbours": 1, "J_meV": -9.5}, {"pair": "Mn2–Mn3", "distance_Å": 3.03, "neighbours": 1, "J_meV": 17.4}, {"pair": "Mn3–Mn4", "distance_Å": 2.85, "neighbours": 1, "J_meV": -7.7}, {"pair": "Mn3–Mn4", "distance_Å": 2.9, "neighbours": 1, "J_meV": 4.7}, {"pair": "Mn1–Mn4", "distance_Å": 2.85, "neighbours": 1, "J_meV": 9.7}, {"pair": "Mn4–Mn5", "distance_Å": 2.86, "neighbours": 1, "J_meV": 7.8}, {"pair": "Mn4–Mn5", "distance_Å": 2.95, "neighbours": 1, "J_meV": 6.1}, {"pair": "Mn1–Mn5", "distance_Å": 2.86, "neighbours": 1, "J_meV": 7.4}, {"pair": "Mn1–Mn5", "distance_Å": 2.86, "neighbours": 1, "J_meV": 7.0}, {"pair": "Mn1–Mn2", "distance_Å": 2.87, "neighbours": 1, "J_meV": 3.4}, {"pair": "Mn1–Mn2", "distance_Å": 2.99, "neighbours": 1, "J_meV": 7.9}, {"pair": "Mn3–Mn5", "distance_Å": 2.88, "neighbours": 1, "J_meV": 6.0}, {"pair": "Mn2–Mn5", "distance_Å": 2.9, "neighbours": 1, "J_meV": 7.8}, {"pair": "Mn2–Mn4", "distance_Å": 2.93, "neighbours": 1, "J_meV": 6.0}, {"pair": "Mn1–Mn3", "distance_Å": 3.05, "neighbours": 1, "J_meV": 14.1}]}, "ground_state": {"method": "r²SCAN+U+rVV10", "program": "dft", "energy_above_hull_meV_per_atom": 124, "magnetic_order": "ferromagnetic", "kind_of_order_is_decided_in_this_method": false}, "notes_on_the_results": {"notes": ["They are fitted to E = −Σ J e·e over pairs of unit vectors, so a positive J favours parallel spins. There are 16 couplings, out to 4.6 Å, which take in those of longer bonds. Of the couplings, 1 is too small to tell from none, and taken as none. The fit misses the energies by 0.72 meV per spin, where those energies span 28 meV per spin. So large a misfit could hide weak couplings that matter, so the results are rough.", "All of one atom's couplings add up to: Mn1 +49.4, Mn2 +32.8, Mn3 +25.0, Mn4 +26.5, Mn5 +42.0 meV.", "Cooled in UppASD, the model ends in a spiral or canted state, 0.50 meV per spin below this order. That gain is 2.8% of the cooled state's energy. In that state the Mn2–Mn3 pairs at 2.84 Å that are parallel in this order have a mean cosine of −0.06, and the Mn3–Mn4 pairs at 2.85 Å that are parallel in this order have a mean cosine of +0.23. The gain is under twice what the fit misses its own energies by, so it doesn't show which state is really lower.", "In a classical Monte Carlo (UppASD) the cooled state orders at 34 K, against 142 K in mean field. Since that state isn't the collinear order that was calculated, neither of its temperatures is given as a value. In one direction its order has next to no stiffness, since its layers or chains are hardly coupled or since couplings cancel, and a lone layer or chain of such spins never quite orders. So the Monte Carlo's figure is only an estimate: the temperature at which the order spreads across the finite sample that was simulated, or across one of its layers. Whether and where the real crystal orders would depend on its anisotropy and on quantum fluctuations, which are left out.", "With the same couplings, quantum spins that all had one S would have mean-field and Curie–Weiss temperatures (S + 1)/S times as large as these classical ones. But the model's moments differ in size, and if the real spins do too, no such factor holds.", "The remaining notes are on the crystal's structure and ground state.", "The magnetic order is undecided, since the lowest states are too close to rank with confidence.", "The gap depends on the order: in r²SCAN+U+rVV10 and on the same k-points, another state, with opposed spins and no net moment, has a gap that is 0.28 eV wider."]}, "run_times": {"this_property": ["r²SCAN+U+rVV10 single point, 22 runs (spin-polarised): from 12 s (15 atoms, 120 k-points) to 37 s (30 atoms, 60 k-points) on 16 vCPUs (AMD EPYC), summing to 8.7 min.", "UppASD, classical Heisenberg Monte Carlo temperature scan with the model's ground state (5 spins and 15 couplings per cell, supercells of some thousands of spins): 58 s on 16 vCPUs (AMD EPYC).", "Together these used 2.6 vCPU-hours."]}}